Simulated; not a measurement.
{"formula": "Zr5MnFe4", "space_group": "P4/mmm", "property": "magnetic moments under pressure", "method": {"name": "r²SCAN, from cells of slightly less and more volume with the shape and atoms relaxed, at 0 K", "program": "dft", "known_error": "In our tests of r²SCAN on three strongly magnetic metals, the net moment's fall with pressure was within 12% of the measured one in two of them, but three times too small in YFe₂, and in 29 crystals whose d ln m/d ln V was 1 or more, another meta-GGA found no magnetic order in half, and typically differed by a factor of two in the rest."}, "notes": ["The remaining notes are on the crystal's structure and ground state.", "r²SCAN puts the magnetic metals Cr, Fe and Co too low in energy beside many of their compounds, so one that has been made can seem unstable, most of all where that element is among its competing phases.", "r²SCAN can give a metal moments that are too large, or that the real one lacks, and can choose the wrong order."], "caution": "The crystal's structure or ground state is in some doubt; see the notes after the results.", "values": {"log_moment_slope_with_log_volume": 1.92, "hydrostatic_bulk_modulus_GPa": 108}, "structure": {"cell": {"a": 3.196, "c": 16.423}, "sites": [["Zr", "1a", 0, 0, 0], ["Zr", "2g", 0, 0, 0.1938], ["Zr", "2g", 0, 0, 0.387], ["Mn", "1d", 0.5, 0.5, 0.5], ["Fe", "2h", 0.5, 0.5, 0.098], ["Fe", "2h", 0.5, 0.5, 0.2946]], "relaxed_in": "r²SCAN", "starting_structure": "a guess, made by putting other elements into a known structure and scaling its cell"}, "ground_state": {"method": "r²SCAN", "program": "dft", "energy_above_hull_meV_per_atom": 121, "magnetic_order": "antiferromagnetic", "kind_of_order_is_decided_in_this_method": false}, "notes_on_the_results": {"notes": ["With 2% less and more volume (steps of 0.02 in ln V), and the shape and atoms relaxed, in the same magnetic order, the pressure changes by +2.24 and −2.08 GPa, which is a bulk modulus of 108 GPa. Each 1% of volume changes a by 0.29% and c by 0.43%.", "The integral of the spin density's size, which is 1.21 μB per atom, changes by −3.85% when squeezed and by +3.84% when stretched, so d ln m/d ln V is 1.92.", "The remaining notes are on the crystal's structure and ground state.", "The magnetic order is undecided, since the lowest states are too close to rank with confidence.", "In its magnetic order, a distortion strains the crystal by up to 1.3%, which is averaged out in the structure that is given."]}, "run_times": {"this_property": ["r²SCAN relaxation in a fixed cell, 8 runs (20 atoms, 264 k-points, spin-polarised): from 96 s to 5.3 min (both of those: 3 steps) on 16 vCPUs (Intel Xeon), summing to 22 min."]}}